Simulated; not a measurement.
{"formula": "Fe2Ni8Pd", "space_group": "C2/m", "property": "magnetocrystalline anisotropy and orbital moments", "method": {"name": "r²SCAN with spin–orbit coupling, in the projected form, by second variation, summed by tetrahedra", "program": "dft", "known_error": "On 20 ferromagnetic metals in our tests, given their measured structures and orders, it had the measured easy direction for 16 and the anisotropy constant within a factor of two for 10, but another order can reverse its sign. r²SCAN has no unique form for spins that can tilt. On 60 random magnets with small cells, in the DFT code but with smearing, older PAW data and coarser k-meshes, the spin–orbit part in its multicollinear form, which we trust less, differed from the projected form's by a median of 21%, and had the other sign for 6. In the projected form, second variation came within 10% of self-consistent runs for 56 of the 58 of those that had both."}, "notes": ["The anisotropy field is 2K/M, the magnetic hardness is √(K/μ₀M²), and the bound on the energy product is for a coercivity as large as that field.", "The anisotropy is for 0 K, and includes the dipolar energy. We haven't tested the orbital moments against measurements.", "An element's sites are numbered as they come in the structure.", "The remaining notes are on the crystal's structure and ground state.", "r²SCAN puts the magnetic metals Cr, Fe and Co too low in energy beside many of their compounds, so one that has been made can seem unstable, most of all where that element is among its competing phases.", "r²SCAN can give a metal moments that are too large, or that the real one lacks, and can choose the wrong order."], "values": {"anisotropy_constant_MJ_per_m3": 0.35, "anisotropy_energy_meV_per_magnetic_atom": 0.027, "easy_axis": "b", "hard_axis": "[0.40 0 1]", "direction_is_clear_of_the_k_point_error": true, "anisotropy_field_T": 0.77, "magnetic_hardness_parameter": 0.58, "bound_on_the_energy_product_kJ_per_m3": 261, "spin_magnetisation_T": 1.14, "orbital_moments_μB": {"spins along b": {"Fe": 0.054, "Ni1": 0.046, "Ni2": 0.045, "Ni3": 0.056, "Ni4": 0.054, "Pd": 0.025}, "spins along [−0.52 0 1]": {"Fe": 0.055, "Ni1": 0.044, "Ni2": 0.047, "Ni3": 0.055, "Ni4": 0.057, "Pd": 0.022}}}, "structure": {"cell": {"a": 12.793, "b": 3.543, "c": 5.665, "beta": 106.05}, "sites": [["Fe", "4i", 0.2743, 0, 0.3522], ["Ni", "4i", 0.0934, 0, 0.4608], ["Ni", "4i", 0.1828, 0, 0.9073], ["Ni", "4i", 0.3574, 0, 0.8033], ["Ni", "4i", 0.4534, 0, 0.281], ["Pd", "2a", 0, 0, 0]], "relaxed_in": "r²SCAN", "starting_structure": "a calculated one from the Alexandria database"}, "ground_state": {"method": "r²SCAN", "program": "dft", "energy_above_hull_meV_per_atom": 60, "magnetic_order": "ferromagnetic"}, "notes_on_the_results": {"notes": ["Spin–orbit coupling is added to the collinear state by second variation. In r²SCAN the spin moments within atomic spheres are Fe 3.11, Ni1 0.80, Ni2 0.79, Ni3 0.82, Ni4 0.80, Pd 0.24 μB. The magnetic atoms are taken to be those of Fe, Ni1, Ni2, Ni3 and Ni4.", "The easiest direction is b. Spins along [−0.52 0 1] cost 0.0270 meV per magnetic atom more, and along [0.40 0 1], the hardest, 0.0633. The barrier between the first two is K = 0.350 MJ/m³, to within about 0.026 from the k-points and how they are summed.", "In meV per magnetic atom, the energy along [−0.52 0 1] less that along b is made of +0.0191 from spin–orbit coupling in second variation with smearing, +0.0041 from removing the smearing and +0.0038 from the dipolar fields between the atoms (without a sample's shape). Half the change in each element's spin–orbit energy is Fe −0.0005, Ni +0.0334, Pd −0.0142. That splits what two elements cause together equally between them, and would add up to the first part if second order were exact.", "Orbital moments are means over a site's atoms, projected on orthogonalised (Löwdin) atomic orbitals, in second variation, and positive where parallel to the atom's spin.", "The dipolar part is summed over the spin density of the run without spin–orbit coupling. It leaves out each atom's field on itself, taking an atom to be all the points that lie nearest to it.", "In its projected form, r²SCAN sees the spin density only along the direction that is being tested, so a tilt of the spins away from that direction has no exchange field.", "The finest k-mesh has 2,688 points. The directions' energies are summed on it by tetrahedra, which have no smearing but converge more slowly with the k-mesh. The density, the spin and orbital moments and the elements' shares have a Gaussian smearing of 0.1 eV. The PAW data and the cutoff, of 561 eV, are the defaults of the DFT code."]}, "run_times": {"this_property": ["r²SCAN single point (11 atoms, 336 k-points, spin-polarised): 1.7 min on 8 vCPUs (Intel Xeon).", "NumPy and SciPy, dipolar sum over the spin density: 4 s on 8 vCPUs (Intel Xeon).", "r²SCAN single point with force-theorem magnetic anisotropy, continued from the converged state (11 atoms, 336 k-points, 2,688-point k-mesh for the non-self-consistent bands, spin-polarised): 8.2 min on 8 vCPUs (Intel Xeon).", "Together these used 80 vCPU-minutes."]}}